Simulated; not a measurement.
{"formula": "MgIn12Bi6", "space_group": "R-3m", "property": "plasma frequency and Fermi velocity", "method": {"name": "r²SCAN+rVV10", "program": "The DFT code and BoltzTraP2 26.3.1", "known_error": "In our tests on 28 metals, its plasma frequencies missed the measured ones by 13% in the median and were mostly too high, most of all in the magnets Fe and FeSn, at 1.7 and 2.6 times the measured."}, "notes": ["BoltzTraP2 interpolated the bands from 7106 irreducible k-points. The sums over the Fermi surface are at 300 K, without spin–orbit coupling. The plasma frequency is Drude's, unscreened. All electrons are taken to have one mean free path λ, which isn't calculated. Correlations that make electrons heavier are left out."], "values": {"plasma_frequency_eV": 4.27, "rms_fermi_velocity_1e5_m_per_s": 6.3, "resistivity_times_mean_free_path_1e-16_ohm_m2": 18.9, "lowest_plasma_frequency_eV": 3.89, "highest_plasma_frequency_eV": 4.45, "resistivity_times_mean_free_path_along_best_axis_1e-16_ohm_m2": 17.6, "resistivity_times_mean_free_path_along_worst_axis_1e-16_ohm_m2": 22.1}, "structure": {"cell": {"a": 9.359, "c": 21.388}, "sites": [["Mg", "3a", 0, 0, 0], ["In", "18h", 0.1096, 0.8904, 0.4077], ["In", "18h", 0.1132, 0.8868, 0.1464], ["Bi", "18h", 0.1546, 0.8454, 0.7153]], "relaxed_in": "r²SCAN+rVV10", "starting_structure": "a calculated one from the Alexandria database"}, "ground_state": {"method": "r²SCAN+rVV10", "program": "dft", "energy_above_hull_meV_per_atom": 93, "magnetic_order": "none"}, "notes_on_the_results": {"notes": ["The plasma frequency is 4.45 eV in the ab plane and 3.89 along c, with a root mean square of 4.27. On their own k-mesh, these sums have 0.50 states per eV and atom at the Fermi level.", "The resistivity times λ is 17.6 × 10⁻¹⁶ Ω m² in the ab plane and 22.1 along c, with a harmonic mean of 18.9."]}, "run_times": {"this_property": ["r²SCAN+rVV10 single point with band energies, 18 runs (19 atoms, 108 k-points): from 23 s (bands at 26 k-points) to 4.5 min (bands at 1,248 k-points) on 16 vCPUs, summing to 40 min.", "BoltzTraP2, band interpolation and Boltzmann transport, 6 runs (19 atoms, 10 bands): from 3 s (26 irreducible k-points) to 41 s (2,496 irreducible k-points) on 4 vCPUs (AMD EPYC), summing to 73 s.", "BoltzTraP2, band interpolation and Boltzmann transport (19 atoms, 10 bands, 7,106 irreducible k-points): 4.0 min on 32 vCPUs (AMD EPYC).", "Together these used 13 vCPU-hours."]}}